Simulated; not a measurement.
{"formula": "ZnPtF6", "space_group": "R-3", "property": "point defect", "of": {"defect": "O on F's site"}, "method": {"name": "r²SCAN supercell at one k-point, searched from several starting structures in PBEsol, corrected for its size, and set against HSE06's band edges", "program": "VASP 6.6.1, with our DFT code for the band edges and the permittivity, and pydefect 0.10.1 for the correction", "known_error": "Twenty-four acceptors' levels were 0.26 eV from measured ones on average, and mostly too deep; formation energies were 0.5 eV off for Schottky and Frenkel pairs, nearly all in halides, and a like calculation of neutral oxygen vacancies was 0.8 eV off."}, "notes": ["Charges from +1 to −1 were calculated, in a supercell of 64 atoms whose images lie 9.9 Å apart. There, at one k-point, VASP relaxed eight defect structures with PBEsol, and then, with r²SCAN, the best at each charge that the defect held. A relaxation stops, often at its first step in the second functional, once it is predicted to gain under 4 meV more in the first or 8 meV in the second, and that gain is counted. One that runs out of steps may have up to 50 meV left. The size correction (after Kumagai and Oba) uses a static permittivity of 5.3 to 6.1 by axis.", "F₂ and O₂ are taken as no richer than at 1000 K and 1 bar, and all else is at 0 K.", "The remaining notes are on the crystal's structure and ground state.", "In our tests on compounds of Rh, Ir, Pd, Pt or Au with oxygen or a halogen, the gap in r²SCAN was typically 30 to 50% narrower than HSE06's, which may itself be too wide.", "With spin–orbit coupling a gap in r²SCAN is usually too narrow, so it needn't be nearer the real one than the gap without."], "structure": {"cell": {"a": 4.971, "c": 13.79}, "sites": [["Zn", "3a", 0, 0, 0], ["Pt", "3b", 0, 0, 0.5], ["F", "18f", 0.0084, 0.3556, 0.2488]], "relaxed_in": "r²SCAN", "starting_structure": "a measured one from the Crystallography Open Database"}, "values": {"host_band_gap_eV": 4.36, "stable_charges": [1, 0, -1], "transition_levels": [{"charges": "+1/0", "above_valence_band_eV": 1.05, "below_conduction_band_eV": 3.31}, {"charges": "0/-1", "above_valence_band_eV": 3.17, "below_conduction_band_eV": 1.19}], "formation_energy_with_fermi_level_at_valence_band_top_eV": {"+1": 0.57, "0": 1.62, "-1": 4.79}, "formation_energy_with_fermi_level_in_mid_gap_eV": 1.62, "growth_for_these_energies": {"favours_the_defect": "most", "chemical_potentials_from_elements_at_0_K_eV": {"O": -1.1, "F": -1.97}, "in_equilibrium_with": ["O₂ gas at 1000 K and 1 bar", "elemental Pt", "solid ZnF₂ from the Materials Project"]}, "unpaired_electrons": {"+1": 2, "0": 1, "-1": 0}, "capture_of_a_carrier": {"charge_before": -1, "captures": "hole", "zero_phonon_line_eV": 3.17, "relaxation_energy_eV": 0.67, "mean_phonon_energy_meV": 53, "huang_rhys_factor": 12.7, "classical_barrier_to_nonradiative_capture_eV": 2.33, "emission_peak_if_radiative_eV": 2.5, "emission_width_at_300_K_eV": 0.5}}, "ground_state": {"method": "r²SCAN", "program": "our DFT code", "energy_above_hull_meV_per_atom": 0, "magnetic_order": "none"}, "notes_on_the_results": {"notes": ["Aligned by the mean electrostatic potential, HSE06's valence-band top lies 1.16 eV below r²SCAN's, and its conduction-band bottom 0.57 eV above r²SCAN's, whose gap is 2.62 eV with the supercell's settings. These values leave out spin–orbit coupling, which narrows the ground state's gap by 0.11 eV. Unless it is said below, a deep level stays put while those edges move, so its depth changes by that edge's shift.", "At a charge of −1, it has 1 Zn at 1.87 Å and 1 Pt at 1.91 Å, where F had 1 Pt at 1.95 Å and 1 Zn at 2.02 Å. At a charge of 0, with one unpaired electron and 75% of the atoms' spin on one O, it has 1 Pt at 1.88 Å and 1 Zn at 1.99 Å, where F had 1 Pt at 1.95 Å and 1 Zn at 2.02 Å. At a charge of +1, with two unpaired electrons and 74% of the atoms' spin on one O and one Pt, it has 1 Pt at 1.82 Å and 1 Zn at 2.07 Å, where F had 1 Pt at 1.95 Å and 1 Zn at 2.02 Å.", "At a charge of −1 the defect can capture a hole from the valence-band top, which frees 3.17 eV. The atoms then move, by 2.2 amu^½ Å in mass-weighted distance, and give 0.67 eV to phonons, so the emission peaks at 2.50 eV. Of that relaxation, 0.31 eV is the correction for the cell's size, mostly for the ions' polarisation beyond it. The motion and its forces are only those within the cell. By the forces that set off that motion, the phonons' mean energy is 53 meV, and so the Huang–Rhys factor is 13. That makes the band 0.44 eV wide at half its height in the cold, and 0.50 eV at 300 K. The two states' parabolas cross 2.3 eV up, which is the classical barrier to capture without light. Any error in HSE06's gap passes into these energies. Stiff modes rule the phonons' mean energy, so the Huang–Rhys factor is a lower bound. The hole is taken from its band's edge, though by this method it first traps itself in this crystal, by 0.64 eV, which would lower the zero-phonon line by as much. In our tests in GaN, this method's emission peaks were 0.15 to 0.9 eV too low.", "The level (+1/0) lies inside r²SCAN's own valence band, and would leave the gap if it moved with that edge to HSE06's. Each charge's spin was chosen in PBEsol, at a k-point that splits degenerate levels, so a higher one may be the true one. Only the nearest neighbours are listed, so longer bonds may be left out. In such a compound of Pt, HSE06's gap may be too wide as well as too narrow, and the levels' depths err with it. The edges' error also passes into the formation energies of charged states, and of those with a shallow or localised carrier."]}, "run_times": {"this_property": ["Our DFT code, r²SCAN single point (8 atoms, 98 k-points): 3 s on 4 vCPUs (Intel Xeon).", "Our DFT code, HSE06 single point with band energies (8 atoms, 98 k-points, bands at 1 k-point): 16 s on 16 vCPUs (Intel Xeon).", "Our DFT code, r²SCAN single point with band energies (8 atoms, 6×6×6 k-mesh, bands at 4 k-points): 5 s on 4 vCPUs (Intel Xeon).", "Our DFT code, r²SCAN DFPT Γ-point phonons, permittivity and Born charges with their ground state (8 atoms, 196 k-points): 1.9 min on 16 vCPUs (Intel Xeon).", "pydefect, finite-size charge corrections, 8 runs: 2 s each on 4 vCPUs (AMD EPYC), summing to 16 s.", "Its runs, timed or not, include those on the perfect crystal, and any on an element, but not those behind its hull of competing phases."]}}